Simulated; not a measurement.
{"material": "amorphous SiO₂/largely crystalline HfO₂ with an oxide layer of 50% La and 50% Mg", "family": "dipole layers between amorphous silica and largely crystalline hafnia", "design": {"dopant": "La", "codopant": "Mg", "share": 50}, "added_cations_1e14_per_cm2": {"La": 3.63, "Mg": 3.63}, "method": "Learned potentials made this structure. NEP89 quenched the two films, and PET-MAD relaxed them, and then, with every mass set to 25 u, melted the middle of the stack at 5000 K, held it at 3200 K for 4.5 ps, cooled it to 1400 K in 9 ps and then to 100 K, and relaxed it. r²SCAN at 500 eV (PAW, Γ point, dipole correction) then relaxed it for up to 12 steps, towards 0.12 eV/Å. Atoms tagged 0 stayed where the potentials put them, and those tagged 2 moved as one body. The undoped stacks' and crystalline oxides' values were calculated beforehand in the DFT code, with the same PAW files. A threshold shift is the vacuum step of a blank, which is the same stack with a layer of HfO₂, less this stack's.", "check_against_measurements": "This method missed its check: for six elements, differences between mean shifts were 0.32 V off, where 0.25 was allowed and predicting no change gives 0.44. That supports a large change's direction, and not its size. The other quantities are unchecked.", "limits": "There is no silicon channel, gate metal or fixed charge, and the layer was put at the interface by hand. The potentials have no explicit long-range electrostatics. PET-MAD's energies favour large dipoles more than r²SCAN's do, so it probably exaggerates differences between layers. The slab's free faces can set its gap. The melt's height is fixed by an assumed volume for each oxide, which the added thickness mostly repeats.", "note": "This is one small glass. Its step scatters from glass to glass by 0.6 to 1.2 V, depending on the layer, so only the mean of many is a prediction. A state's shares are as the DFT code divides it among the atoms, and another division would give other shares.", "zero_of_the_shifts": "The blank only adds HfO₂ to HfO₂, which should shift nothing, yet its vacuum step lies 0.26 ± 0.05 V from that of the stack with no layer, for an unknown cause. So the zero of these shifts is unsure by about that much, and those from the blank were mostly more negative than the measured ones.", "threshold_shift_of_all_cells_V": {"mean": -0.512, "standard_error": 0.077, "cells": 128, "mean_from_the_stack_with_no_layer": -0.247}, "r2SCAN": {"vacuum_step_hafnia_less_silica_eV": -0.897, "slab_gap_eV": 4.091, "highest_filled_state_shares": {"Si": 0.04, "O": 0.94, "Hf": 0.0, "La": 0.02, "Mg": 0.0}, "lowest_empty_state_shares": {"Si": 0.0, "O": 0.4, "Hf": 0.59, "La": 0.0, "Mg": 0.0}, "threshold_shift_V": -0.629, "largest_force_left_eV_per_angstrom": 0.047, "dopants": {"La": {"effective_coordination_number": 4.35, "oxygen_bond_angstrom": 2.343, "share_of_its_oxygens_on_Si": 0.53, "share_of_its_oxygens_on_Hf": 0.53}, "Mg": {"effective_coordination_number": 4.49, "oxygen_bond_angstrom": 2.014, "share_of_its_oxygens_on_Si": 0.47, "share_of_its_oxygens_on_Hf": 0.76}}, "Si_O_Si_bridges": 41, "oxygens_on_one_Si": 14, "O_O_bonds": 0}, "structure_from_the_learned_potentials": {"cell_angstrom": [10.5, 10.5, 29.0], "elements": "Si Si O O Si O Si O Si Si O O O O O O Si O O Si O O Si O O O O O Si O O O O Si O O Si Si O O Si O Si Si O O Si Si O O O O O O Si O O O O O O O Si O O Si O Si Si O O Si O O O Hf Hf O Hf Hf O Hf Hf O O O O O O Hf O O O O O O O O O Hf Hf O O O Hf Hf O O O Hf O O O O Hf O Hf O O Hf Hf O Hf Hf Hf Hf O O O O O Hf O Hf O O O O O Hf O O O Hf La La Mg Mg O O O La O La O O O Mg O O O Mg", "tags": "101011110001111000100001101100000001100111100011101010011100011000010001112212221112122122111221222121121112122221211122121121211122221121211122111111111111111111", "positions_angstrom": [[1.155, 4.001, 12.302], [3.743, 7.962, 6.341], [9.446, 1.814, 14.136], [6.683, 7.696, 8.236], [0.47, 6.875, 12.365], [1.382, 8.007, 9.562], [8.72, 0.353, 13.9], [2.712, 5.628, 9.422], [7.82, 4.75, 7.394], [2.595, 2.684, 7.67], [5.491, 1.182, 6.507], [5.546, 8.718, 12.999], [5.001, 5.233, 12.846], [7.193, 0.485, 13.237], [5.849, 10.397, 11.006], [7.615, 5.301, 8.912], [2.109, 6.927, 8.65], [10.08, 1.79, 8.507], [6.188, 6.366, 10.726], [6.416, 6.373, 9.12], [4.412, 10.348, 8.469], [3.906, 3.559, 7.99], [4.159, 0.345, 6.933], [9.886, 10.07, 12.959], [0.344, 8.207, 15.593], [9.396, 4.462, 7.23], [6.921, 3.829, 11.751], [3.889, 1.32, 10.594], [6.806, 7.455, 6.624], [1.114, 6.364, 7.518], [6.284, 1.548, 9.004], [2.072, 2.208, 9.106], [2.573, 7.153, 5.489], [4.028, 4.717, 9.11], [5.128, 5.672, 8.458], [10.334, 3.93, 11.441], [10.278, 8.193, 9.751], [6.64, 1.864, 7.438], [7.368, 5.939, 6.368], [2.36, 3.128, 11.625], [0.492, 2.09, 14.638], [1.562, 5.605, 12.351], [10.202, 0.254, 11.438], [9.496, 8.738, 6.696], [3.752, 9.564, 6.041], [1.523, 3.654, 6.997], [5.784, 10.252, 12.665], [2.35, 1.832, 10.645], [4.682, 4.188, 10.47], [0.493, 5.216, 5.301], [9.139, 6.125, 16.221], [6.892, 3.44, 7.161], [1.06, 3.432, 13.852], [9.544, 8.254, 8.257], [1.056, 6.641, 5.926], [10.054, 7.076, 10.971], [9.935, 9.612, 10.356], [1.25, 0.782, 11.261], [3.296, 7.754, 7.905], [2.926, 1.389, 6.78], [8.011, 1.134, 7.041], [9.064, 1.334, 11.363], [5.778, 4.915, 11.472], [10.473, 7.84, 5.744], [5.292, 7.533, 6.008], [9.605, 1.288, 7.013], [10.063, 10.273, 6.631], [5.104, 0.633, 9.766], [0.107, 3.94, 6.293], [7.954, 8.522, 6.154], [10.096, 2.412, 5.904], [10.283, 6.674, 15.272], [1.282, 2.356, 19.905], [1.306, 0.516, 18.004], [1.906, 4.089, 21.882], [8.626, 0.588, 23.264], [4.798, 2.727, 17.235], [4.624, 7.594, 21.689], [3.379, 0.59, 23.274], [6.04, 2.34, 22.163], [3.79, 6.558, 15.336], [10.494, 9.482, 18.386], [0.07, 2.331, 18.13], [9.876, 4.092, 21.678], [3.907, 0.546, 17.645], [9.875, 0.591, 21.682], [4.675, 2.344, 23.64], [5.163, 9.421, 16.148], [4.625, 0.594, 21.686], [0.792, 5.84, 22.164], [1.155, 7.796, 18.078], [8.538, 10.134, 15.303], [6.971, 2.253, 20.122], [9.874, 7.592, 21.679], [1.905, 7.592, 21.884], [9.329, 0.765, 18.486], [9.923, 2.343, 23.638], [7.483, 9.341, 23.688], [7.482, 5.836, 23.693], [3.77, 0.418, 15.426], [6.04, 9.34, 22.166], [1.024, 4.229, 18.1], [4.614, 0.639, 13.458], [2.232, 2.341, 23.699], [7.544, 7.455, 19.684], [7.697, 0.418, 19.657], [6.633, 0.282, 18.029], [2.233, 9.341, 23.698], [6.543, 7.776, 18.014], [3.377, 7.59, 23.275], [7.154, 0.59, 21.872], [4.625, 4.098, 21.688], [1.905, 0.59, 21.885], [6.37, 9.334, 20.095], [0.792, 2.34, 22.167], [3.674, 9.476, 19.686], [5.152, 9.326, 18.175], [6.292, 5.846, 20.111], [9.924, 9.337, 23.638], [8.629, 7.587, 23.265], [7.47, 4.163, 19.573], [7.482, 2.338, 23.687], [2.773, 0.766, 19.404], [2.489, 7.798, 19.635], [0.791, 9.34, 22.167], [2.346, 7.555, 16.292], [7.155, 4.09, 21.873], [2.762, 9.1, 15.094], [3.829, 2.472, 19.252], [3.267, 2.429, 15.859], [7.152, 7.588, 21.88], [3.377, 4.09, 23.274], [9.924, 5.838, 23.635], [8.628, 4.088, 23.263], [2.097, 5.903, 20.108], [8.72, 5.923, 19.276], [4.674, 5.841, 23.65], [3.541, 4.493, 17.65], [2.232, 5.841, 23.694], [2.539, 4.096, 19.393], [8.869, 9.002, 19.39], [3.71, 7.591, 17.944], [4.676, 9.343, 23.644], [6.038, 5.838, 22.171], [3.841, 7.282, 13.188], [5.468, 5.971, 16.872], [6.846, 10.474, 16.094], [9.811, 5.275, 17.82], [1.477, 0.814, 14.538], [6.194, 3.976, 18.124], [8.995, 3.483, 18.414], [8.83, 3.068, 10.099], [1.099, 9.358, 20.048], [5.653, 2.957, 13.838], [0.424, 2.65, 16.17], [1.217, 5.884, 15.698], [9.989, 6.591, 13.651], [2.029, 4.067, 16.174], [1.475, 8.098, 12.706], [5.474, 4.069, 15.667], [5.652, 1.496, 15.763], [0.981, 9.438, 14.129]]}, "structure_after_r2SCAN": {"cell_angstrom": [10.5, 10.5, 29.0], "elements": "Si Si O O Si O Si O Si Si O O O O O O Si O O Si O O Si O O O O O Si O O O O Si O O Si Si O O Si O Si Si O O Si Si O O O O O O Si O O O O O O O Si O O Si O Si Si O O Si O O O Hf Hf O Hf Hf O Hf Hf O O O O O O Hf O O O O O O O O O Hf Hf O O O Hf Hf O O O Hf O O O O Hf O Hf O O Hf Hf O Hf Hf Hf Hf O O O O O Hf O Hf O O O O O Hf O O O Hf La La Mg Mg O O O La O La O O O Mg O O O Mg", "tags": "101011110001111000100001101100000001100111100011101010011100011000010001112212221112122122111221222121121112122221211122121121211122221121211122111111111111111111", "positions_angstrom": [[1.187, 4.077, 12.174], [3.743, 7.962, 6.341], [9.471, 1.866, 14.018], [6.683, 7.696, 8.236], [0.485, 6.934, 12.29], [1.396, 8.026, 9.546], [8.778, 0.387, 13.829], [2.715, 5.631, 9.425], [7.82, 4.75, 7.394], [2.595, 2.684, 7.67], [5.491, 1.182, 6.507], [5.614, 8.708, 12.957], [5.017, 5.258, 12.804], [7.24, 0.459, 13.189], [5.878, 10.36, 10.954], [7.615, 5.301, 8.912], [2.109, 6.927, 8.65], [10.08, 1.79, 8.507], [6.18, 6.414, 10.716], [6.416, 6.373, 9.12], [4.412, 10.348, 8.469], [3.906, 3.559, 7.99], [4.159, 0.345, 6.933], [9.918, 10.087, 12.887], [0.36, 8.298, 15.458], [9.396, 4.462, 7.23], [6.982, 3.906, 11.688], [3.913, 1.324, 10.585], [6.806, 7.455, 6.624], [1.114, 6.364, 7.518], [6.284, 1.548, 9.004], [2.072, 2.208, 9.106], [2.573, 7.153, 5.489], [4.028, 4.717, 9.11], [5.128, 5.672, 8.458], [10.392, 3.995, 11.281], [10.292, 8.235, 9.727], [6.64, 1.864, 7.438], [7.368, 5.939, 6.368], [2.409, 3.192, 11.553], [0.513, 2.18, 14.504], [1.584, 5.676, 12.231], [10.232, 0.299, 11.387], [9.496, 8.738, 6.696], [3.752, 9.564, 6.041], [1.523, 3.654, 6.997], [5.835, 10.237, 12.612], [2.382, 1.856, 10.637], [4.718, 4.191, 10.452], [0.493, 5.216, 5.301], [9.133, 6.242, 16.11], [6.892, 3.44, 7.161], [1.046, 3.522, 13.708], [9.544, 8.254, 8.257], [1.056, 6.641, 5.926], [10.032, 7.135, 10.932], [9.991, 9.68, 10.281], [1.285, 0.822, 11.269], [3.296, 7.754, 7.905], [2.926, 1.389, 6.78], [8.011, 1.134, 7.041], [9.082, 1.367, 11.332], [5.801, 4.953, 11.44], [10.473, 7.84, 5.744], [5.292, 7.533, 6.008], [9.605, 1.288, 7.013], [10.063, 10.273, 6.631], [5.113, 0.626, 9.754], [0.107, 3.94, 6.293], [7.954, 8.522, 6.154], [10.096, 2.412, 5.904], [10.288, 6.767, 15.168], [1.306, 2.448, 19.723], [1.315, 0.622, 17.776], [1.926, 4.207, 21.66], [8.646, 0.706, 23.042], [4.845, 2.819, 17.079], [4.644, 7.711, 21.467], [3.399, 0.708, 23.052], [6.06, 2.457, 21.942], [3.769, 6.613, 15.188], [10.499, 9.599, 18.145], [0.095, 2.438, 17.961], [9.897, 4.21, 21.456], [3.9, 0.612, 17.467], [9.896, 0.709, 21.46], [4.695, 2.461, 23.418], [5.197, 9.518, 15.981], [4.645, 0.712, 21.464], [0.813, 5.958, 21.942], [1.156, 7.888, 17.915], [8.629, 10.216, 15.26], [7.007, 2.372, 19.925], [9.894, 7.709, 21.457], [1.925, 7.71, 21.662], [9.352, 0.887, 18.321], [9.943, 2.46, 23.416], [7.503, 9.459, 23.466], [7.502, 5.954, 23.471], [3.79, 0.5, 15.293], [6.06, 9.458, 21.944], [1.08, 4.318, 17.94], [4.67, 0.657, 13.344], [2.252, 2.458, 23.477], [7.574, 7.572, 19.473], [7.714, 0.53, 19.451], [6.625, 0.419, 17.855], [2.254, 9.458, 23.476], [6.581, 7.901, 17.8], [3.398, 7.708, 23.054], [7.175, 0.708, 21.65], [4.645, 4.215, 21.466], [1.925, 0.708, 21.664], [6.382, 9.438, 19.885], [0.812, 2.458, 21.945], [3.683, 9.578, 19.521], [5.164, 9.427, 18.007], [6.31, 5.968, 19.883], [9.944, 9.454, 23.416], [8.649, 7.704, 23.043], [7.512, 4.276, 19.383], [7.502, 2.455, 23.465], [2.765, 0.847, 19.209], [2.488, 7.912, 19.449], [0.811, 9.457, 21.945], [2.364, 7.64, 16.151], [7.175, 4.208, 21.652], [2.784, 9.193, 14.973], [3.843, 2.545, 19.064], [3.319, 2.538, 15.692], [7.172, 7.706, 21.658], [3.398, 4.208, 23.053], [9.944, 5.955, 23.413], [8.648, 4.205, 23.041], [2.112, 6.011, 19.908], [8.759, 6.044, 19.103], [4.695, 5.959, 23.428], [3.598, 4.601, 17.508], [2.252, 5.958, 23.473], [2.581, 4.189, 19.235], [8.885, 9.119, 19.168], [3.728, 7.7, 17.774], [4.697, 9.46, 23.422], [6.058, 5.956, 21.949], [3.852, 7.319, 13.047], [5.493, 6.062, 16.737], [6.88, 10.549, 15.938], [9.875, 5.382, 17.672], [1.502, 0.91, 14.402], [6.249, 4.068, 17.943], [9.04, 3.607, 18.239], [8.821, 3.095, 10.066], [1.107, 9.503, 19.827], [5.742, 2.99, 13.742], [0.447, 2.766, 16.015], [1.208, 5.97, 15.596], [10.0, 6.638, 13.554], [2.088, 4.17, 16.036], [1.495, 8.155, 12.611], [5.524, 4.146, 15.527], [5.691, 1.573, 15.632], [1.041, 9.524, 14.009]]}, "run_times": ["melt and quench of 2 cells with the learned potential PET-MAD, 64 runs (162 atoms): 2,331 to 4,431 s each on 4 vCPUs (AMD EPYC, Intel Xeon).", "r²SCAN relaxation, 128 runs (162 atoms): 132 to 919 s each on 16 vCPUs (AMD EPYC, Intel Xeon).", "HSE06 single point, 4 runs (162 atoms): 407 to 680 s each on 16 vCPUs (AMD EPYC, Intel Xeon)."]}